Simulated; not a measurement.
{"formula": "Zr6AgTe2", "space_group": "P-62m", "property": "orbital make-up of the electronic states", "method": {"name": "r²SCAN, with Löwdin's projections of the states", "program": "our DFT code", "known_error": "In our tests on 61 crystals, our DFT code and VASP agreed within 0.05 eV on a centre and 1 point on a share nine times in ten, but another choice of orbitals often changes a share by 10 to 60% of itself, and typically moves a centre by 0.1 eV, or by 0.3 for an early metal's d and 0.7 for a metal's p."}, "notes": ["Our DFT code projects the states on free atoms' orbitals, made orthogonal by Löwdin's method, and our own script averages over energy, so counts and shares are approximate.", "A shell's centre is the mean energy of the middle 80% of its filled states, over all its element's atoms, and its marks are the means around their 10% and 90% points. Its count includes its share of the bonds, so a formally empty shell has one too.", "Energies are from the Fermi level, and states are counted down to −12 eV, or −17 for Zr 4d, Te 5s and Te 5p. A shell may have gaps between its marks, so its centre is a mean and needn't be a level. Weight in a distant band can pull a mark far out, and the centre too.", "Densities of states are of both spins, and are converged to about 5%, except beside narrow peaks and in dips. Those at the Fermi level are averaged over about 0.1 eV, so beside a steep edge they take in its tail.", "The rest of the states lies in shells that aren't named, such as most elements' outer s, or in no orbital, as between the atoms. Most metals' empty p shells aren't projected on, so their neighbours' counts and shares take in part of that weight.", "These states are calculated without spin–orbit coupling, which would split Te 5p."], "structure": {"cell": {"a": 7.731, "c": 3.873}, "sites": [["Zr", "3f", 0.4127, 0, 0], ["Zr", "3g", 0.7488, 0, 0.5], ["Ag", "1a", 0, 0, 0], ["Te", "2d", "1/3", "2/3", 0.5]], "relaxed_in": "r²SCAN", "starting_structure": "a calculated one from the Open Quantum Materials Database"}, "values": {"filled_shells": {"Zr 4d": {"electrons_per_atom": 3.2, "centre_eV": -1.75, "lower_mark_eV": -5.4, "upper_mark_eV": -0.4}, "Ag 4d": {"electrons_per_atom": 9.6, "centre_eV": -5.86, "lower_mark_eV": -6.1, "upper_mark_eV": -5.4}, "Te 5s": {"electrons_per_atom": 1.6, "centre_eV": -13.16, "lower_mark_eV": -13.5, "upper_mark_eV": -11.8}, "Te 5p": {"electrons_per_atom": 4.2, "centre_eV": -5.13, "lower_mark_eV": -6.2, "upper_mark_eV": -3.2}}, "states_at_the_fermi_level_per_eV_per_atom": 0.52, "mean_states_per_eV_per_atom_in_ranges_from_the_fermi_level": {"−1.5 to 0 eV": 1.0, "−0.3 to 0 eV": 0.58, "0 to 0.3 eV": 0.54, "0 to 1.5 eV": 0.78}, "shares_at_the_fermi_level_percent": {"Zr 4d": 84, "Ag 4d": 4, "Te 5p": 2, "the rest": 10}, "states_at_the_fermi_level_per_eV_per_atom_of_its_element": {"Zr 4d": 0.66, "Ag 4d": 0.18, "Te 5s": 0.01, "Te 5p": 0.047}}, "ground_state": {"method": "r²SCAN", "program": "our DFT code", "energy_above_hull_meV_per_atom": 38, "magnetic_order": "none"}, "notes_on_the_results": {"notes": ["Within 1.5 eV of the Fermi level the density of states, per eV and atom and averaged over about 0.1 eV, is highest (1.32) at −1.30 eV. It stays above half of that from −1.98 to −0.23 eV, which reaches beyond those 1.5 eV. Within 1.5 eV of the Fermi level it is lowest (0.50) at +0.05 eV."]}, "run_times": {"this_property": ["Our DFT code, r²SCAN single point with density of states (9 atoms, 324 k-points, 1,700-point k-mesh for the density of states): 28 s on 16 vCPUs (AMD EPYC)."]}}